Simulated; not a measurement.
{"formula": "TiCoRuZn", "space_group": "P4mm", "property": "electric field gradients and quadrupole couplings", "method": {"name": "r²SCAN", "program": "dft", "known_error": "In our tests on 74 crystals, none a known magnet or with a U, 83 quadrupole couplings lay typically 10% from the measured ones, but small ones can be far off, and in four salts with nearly degenerate d orbitals Fe's Mössbauer splittings were mostly 1.6 to 3 times too large."}, "notes": ["The gradients are for atoms at rest. Vzz is the tensor's principal value of largest size. A coupling is the size of eQVzz/h, for the isotope's tabulated quadrupole moment Q (Stone, IAEA, INDC(NDS)-0833, 2021).", "The gradients are those of the magnetic state, whose order, uneven filling of the orbitals or slight distortion can give a site a gradient or an asymmetry that the structure's symmetry forbids. Where it makes a site's atoms differ, the largest is given. An NQR line leaves out the hyperfine field of that order, which would split it.", "The remaining notes are on the crystal's structure and ground state.", "r²SCAN puts the magnetic metals Cr, Fe and Co too low in energy beside many of their compounds, so one that has been made can seem unstable, most of all where that element is among its competing phases.", "r²SCAN can give a metal moments that are too large, or that the real one lacks, and can choose the wrong order."], "caution": "Some of these results are doubtful; see the notes after them.", "values": {"sites": {"Ti": {"Vzz_1e21_V_per_m2": 1.66, "asymmetry": 0.0, "isotope": "49Ti", "quadrupole_coupling_size_MHz": 9.93, "highest_NQR_line_MHz": 2.13}, "Co": {"Vzz_1e21_V_per_m2": -1.81, "asymmetry": 0.0, "Vzz_axis": "along c", "isotope": "59Co", "quadrupole_coupling_size_MHz": 18.4, "highest_NQR_line_MHz": 3.94}, "Ru": {"Vzz_1e21_V_per_m2": -0.71, "asymmetry": 0.0, "isotope": "101Ru", "quadrupole_coupling_size_MHz": 7.91, "highest_NQR_line_MHz": 2.37}, "Zn": {"Vzz_1e21_V_per_m2": -0.17, "asymmetry": 0.0, "isotope": "67Zn", "quadrupole_coupling_size_MHz": 0.512, "highest_NQR_line_MHz": 0.154}}}, "structure": {"cell": {"a": 3.037, "c": 5.734}, "sites": [["Ti", "1a", 0, 0, 0], ["Co", "1b", 0.5, 0.5, 0.256], ["Ru", "1b", 0.5, 0.5, 0.7511], ["Zn", "1a", 0, 0, 0.486]], "relaxed_in": "r²SCAN", "starting_structure": "a calculated one from the Alexandria database"}, "ground_state": {"method": "r²SCAN", "program": "dft", "energy_above_hull_meV_per_atom": 111, "magnetic_order": "antiferromagnetic"}, "notes_on_the_results": {"notes": ["By Löwdin's projections, Co's d orbitals hold 7.94 electrons, and dxy + dx²−y² − (dxz + dyz)/2 − dz² is +0.02, with z along the axis of Vzz. These counts move charge from anions to cations, so they compare only between sites with like neighbours, and to about 0.03 electron. A positive imbalance makes Vzz more positive, but uneven p orbitals, which aren't counted, often outweigh it.", "At Ti, Ru and Zn, a coarser mesh of k-points may change the gradient by up to a quarter, or by 0.04 × 10²¹ V/m² where it is small."]}, "run_times": {"this_property": ["r²SCAN single point with electric field gradients, 2 runs (8 atoms, spin-polarised): 53 s (1,734 k-points) and 55 s (3,610 k-points) on 16 vCPUs.", "r²SCAN single point (8 atoms, 1,936 k-points, spin-polarised): 99 s on 16 vCPUs (Intel Xeon).", "Together these used 55 vCPU-minutes."]}}